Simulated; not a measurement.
{"formula": "Hf2Fe", "space_group": "Fd-3m", "property": "magnetic ground state among collinear orders", "method": {"name": "r²SCAN", "program": "dft", "known_error": "On metals of V to Ni other than oxides and halides in our tests, it told rightly whether a magnet has a net moment or is an antiferromagnet in 82 of 96, made strong magnets' net moments 14% too large on average, and gave moments to 13 of 22 that have no magnetic order. Its competing phases and elements may have used any of our builds. Put on one zero, their energies agreed within 0.13 meV per atom in nine of ten, but about one magnetic run in fifty ended in another state."}, "notes": ["The moments are spins alone, and a site's is that within a sphere whose radius is about 0.4 of its atom's shortest bond.", "A label such as Hf1 counts that element's sites, in the structure's order.", "The values with spin–orbit coupling rest on a further run, with no atom moved and the spins started along c. All the others leave it out.", "r²SCAN puts the magnetic metals Cr, Fe and Co too low in energy beside many of their compounds, so one that has been made can seem unstable, most of all where that element is among its competing phases.", "Plain r²SCAN's moments in the antiferromagnetic metals that we tested were about right where the measured ones are large, but 1 to 2 μB too high where those are about 2 μB or less. Plain r²SCAN also gives moments, small or large, to many metals that have no magnetic order."], "caution": "Some of these results are doubtful; see the notes after them.", "values": {"magnetic_order": "antiferromagnetic", "kind_of_order_is_decided_in_this_method": true, "net_moment_μB_per_formula_unit": 0.0, "site_moments_μB": {"Hf1": [0.27, -0.27, 0.0], "Hf2": [0.25, -0.25, 0.07, -0.07], "Fe": [2.15, -2.15]}, "with_spin_orbit": {"sizes_of_spin_moments_μB": {"Hf": {"from": 0.0, "to": 0.27}, "Fe": 2.14}}, "without_it_on_the_same_k_points": {"sizes_of_spin_moments_μB": {"Hf": {"from": 0.0, "to": 0.27}, "Fe": 2.15}}, "list_of_orders": [{"order": "the ground state's order (spins opposed in none of the Fe–Fe pairs at 3.02 Å and half at 4.36 Å)", "energy_meV_per_magnetic_atom": -1.6}, {"order": "parallel spins", "energy_meV_per_magnetic_atom": 0}, {"order": "spins opposed in none of the Fe–Fe pairs at 3.02 Å and all at 4.36 Å", "energy_meV_per_magnetic_atom": 19.9}, {"order": "spins opposed in 1/4 of the Fe–Fe pairs at 3.02 Å and 1/4 at 4.36 Å", "energy_meV_per_magnetic_atom": 29}]}, "structure": {"origin_choice": 2, "cell": {"a": 12.056}, "sites": [["Hf", "16c", 0, 0, 0], ["Hf", "48f", 0.4358, 0.125, 0.125], ["Fe", "32e", 0.2132, 0.2132, 0.2132]], "relaxed_in": "r²SCAN", "starting_structure": "a measured one from the Crystallography Open Database"}, "ground_state": {"method": "r²SCAN", "program": "dft", "energy_above_hull_meV_per_atom": 81}, "notes_on_the_results": {"notes": ["By their coarse meshes of k-points, the list's energies can be several meV off.", "Spins are parallel out to 3.01 Å, and opposed in half of the Fe–Fe pairs at 4.35 Å and in half at 5.29 Å. The spins form (110) layers 1.2 to 1.5 Å apart, three up and three down.", "This is the lowest state found from 25 collinear starts. The list's distances and energies, per Fe, are from rougher runs with fewer k-points, on the structure relaxed from parallel spins. With the two compared states relaxed and with the full k-points, this state lies 7.3 meV per Fe below parallel spins. The list leaves out further states, from +38 up.", "In its magnetic order, a distortion strains the crystal by up to 0.2% and shifts atoms by up to 0.03 Å, which is averaged out in the structure that is given."]}}